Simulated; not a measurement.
{"formula": "ScTiRh6", "space_group": "P4/mmm", "property": "electric field gradients and quadrupole couplings", "method": {"name": "r²SCAN", "program": "dft", "known_error": "In our tests on 74 crystals, 83 quadrupole couplings of various elements lay typically 10% from the measured ones, and within 25% four times in five, though small ones can be far off."}, "notes": ["The gradients are for atoms at rest. Vzz is the tensor's principal value of largest size. A coupling is the size of eQVzz/h, for the isotope's tabulated quadrupole moment Q (Stone, IAEA, INDC(NDS)-0833, 2021). A site's number counts its element's sites in the structure's order."], "caution": "Some of these results are doubtful; see the notes after them.", "structure": {"cell": {"a": 3.859, "c": 7.723}, "sites": [["Sc", "1a", 0, 0, 0], ["Ti", "1b", 0, 0, 0.5], ["Rh", "1c", 0.5, 0.5, 0], ["Rh", "1d", 0.5, 0.5, 0.5], ["Rh", "4i", 0, 0.5, 0.2594]], "relaxed_in": "r²SCAN", "starting_structure": "a guess, made by putting other elements into another crystal's structure, and relaxing or resizing it with learned potentials"}, "values": {"sites": {"Sc": {"Vzz_1e21_V_per_m2": 0.18, "asymmetry": 0.0, "Vzz_axis": "along c", "isotope": "45Sc", "quadrupole_coupling_size_MHz": 0.949, "highest_NQR_line_MHz": 0.203}, "Ti": {"Vzz_1e21_V_per_m2": -0.08, "asymmetry": 0.0, "isotope": "49Ti", "quadrupole_coupling_size_MHz": 0.457, "highest_NQR_line_MHz": 0.098}, "Rh1": {"Vzz_1e21_V_per_m2": -5.91, "asymmetry": 0.0}, "Rh2": {"Vzz_1e21_V_per_m2": -3.23, "asymmetry": 0.0}, "Rh3": {"Vzz_1e21_V_per_m2": -4.6, "asymmetry": 0.02}}}, "ground_state": {"method": "r²SCAN", "program": "dft", "energy_above_hull_meV_per_atom": 1, "magnetic_order": "none"}, "notes_on_the_results": {"notes": ["At Sc, a coarser mesh of k-points changes the gradient by 5%.", "At Ti, Rh1, Rh2 and Rh3, a coarser mesh of k-points may change the gradient by up to a quarter, or by 0.04 × 10²¹ V/m² where it is small."]}, "run_times": {"this_property": ["r²SCAN single point with electric field gradients (8 atoms, 3,388 k-points): 20 s on 16 vCPUs (AMD EPYC).", "r²SCAN single point with electric field gradients (8 atoms, 1,620 k-points): 30 s on 4 vCPUs (AMD EPYC).", "Together these used 7.3 vCPU-minutes."]}}